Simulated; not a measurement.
{"formula": "RhSe2", "space_group": "Pa-3", "property": "relaxed structure and ground state", "method": {"name": "optB86b-vdW", "program": "VASP 6.6.1", "in_general": "The crystal is relaxed with density functional theory in VASP, a plane-wave PAW code, using optB86b-vdW, a nonlocal van der Waals functional, with spin. DFT starts from a learned potential's guess (PET-MAD or PET-OMat) where that lies near the starting structure, and from the starting structure too where the guess goes far. A few collinear magnetic orders are tried wherever a moment survives, and the relaxation keeps the starting symmetry unless such an order lowers it. All this is at 0 K, for perfectly ordered crystals, without zero-point energy, spin–orbit coupling or a Hubbard U. VASP gives the energies, forces and stresses, and our own optimiser moves the atoms and the cell, with the stress corrected for the finite cutoff."}, "structure": {"cell": {"a": 6.054}, "sites": [["Rh", "4a", 0, 0, 0], ["Se", "8c", 0.3758, 0.3758, 0.3758]], "relaxed_in": "optB86b-vdW", "starting_structure": "a calculated one from the Materials Project", "before_relaxation": {"space_group": "Pa-3", "cell": {"a": 6.05}, "sites": [["Rh", "4a", 0, 0, 0], ["Se", "8c", 0.3773, 0.3773, 0.3773]]}}, "values": {"volume_Å3_per_atom": 18.49, "density_g_per_cm3": 7.81, "formation_energy_eV_per_atom": -0.416, "band_gap_eV": 0.0, "magnetic_order": "none"}, "notes_on_the_results": {"notes": ["Relaxed RhSe₂: space group Pa-3, 12 atoms in the primitive cell, 18.49 Å³ per atom, 7.81 g/cm³", "Neighbours: Rh has 6 Se at 2.51 Å [RhSe₆ octahedron, angles 85 to 95°]. Se has 3 Rh at 2.51 Å and 1 Se at 2.60 Å.", "Formation energy: −0.416 eV per atom, from fcc Rh (space group Fm-3m) and trigonal Se (space group P3_121).", "Magnetism: no moments. No lower state came from starting with parallel spins.", "Band gap (optB86b-vdW): none, so it is a metal. The density of states at the Fermi level, averaged over about 0.1 eV, is 0.80 per eV per atom."]}, "run_times": {"this_calculation": ["VASP, optB86b-vdW single point, 4 runs (12 atoms): from 32 s (108 k-points, light settings) to 71 s (250 k-points) on 16 vCPUs (AMD EPYC), summing to 3.4 min.", "The learned potential PET-OMat, finite-difference Hessian to precondition DFT's relaxation (12 atoms): 8 s on 4 vCPUs (AMD EPYC).", "VASP, optB86b-vdW relaxation (12 atoms, 5×5×5 k-mesh, 3 steps): 2.5 min on 16 vCPUs (AMD EPYC).", "VASP, optB86b-vdW single point with band energies (12 atoms, 250 k-points, bands at 35 k-points): 78 s on 16 vCPUs (Intel Xeon).", "Together these used 1.9 vCPU-hours."]}}